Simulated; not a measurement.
{"formula": "Zr3Co2Ga3", "space_group": "Cmcm", "property": "electric field gradients and quadrupole couplings", "method": {"name": "r²SCAN", "program": "dft", "known_error": "In our tests on 74 crystals, none a known magnet or with a U, 83 quadrupole couplings lay typically 10% from the measured ones, but small ones can be far off, and in four salts with nearly degenerate d orbitals Fe's Mössbauer splittings were mostly 1.6 to 3 times too large."}, "notes": ["The gradients are for atoms at rest. Vzz is the tensor's principal value of largest size. A coupling is the size of eQVzz/h, for the isotope's tabulated quadrupole moment Q (Stone, IAEA, INDC(NDS)-0833, 2021). A site's number counts its element's sites in the structure's order.", "The gradients are those of the magnetic state, whose order, uneven filling of the orbitals or slight distortion can give a site a gradient or an asymmetry that the structure's symmetry forbids. Where it makes a site's atoms differ, the largest is given. An NQR line leaves out the hyperfine field of that order, which would split it.", "The remaining notes are on the crystal's structure and ground state.", "r²SCAN puts the magnetic metals Cr, Fe and Co too low in energy beside many of their compounds, so one that has been made can seem unstable, most of all where that element is among its competing phases.", "r²SCAN can give a metal moments that are too large, or that the real one lacks, and can choose the wrong order."], "caution": "Some of these results are doubtful; see the notes after them.", "values": {"sites": {"Zr1": {"Vzz_1e21_V_per_m2": -2.02, "asymmetry": 0.56, "isotope": "91Zr", "quadrupole_coupling_size_MHz": 8.59, "highest_NQR_line_MHz": 2.45}, "Zr2": {"Vzz_1e21_V_per_m2": -5.51, "asymmetry": 0.16, "isotope": "91Zr", "quadrupole_coupling_size_MHz": 23.5, "highest_NQR_line_MHz": 7.0}, "Co": {"Vzz_1e21_V_per_m2": 4.47, "asymmetry": 0.18, "isotope": "59Co", "quadrupole_coupling_size_MHz": 45.3, "highest_NQR_line_MHz": 9.68}, "Ga1": {"Vzz_1e21_V_per_m2": -1.63, "asymmetry": 0.53, "Vzz_axis": "along b", "isotope": "69Ga", "quadrupole_coupling_size_MHz": 6.75, "highest_NQR_line_MHz": 3.53}, "Ga2": {"Vzz_1e21_V_per_m2": 7.49, "asymmetry": 0.44, "Vzz_axis": "at 77° to its shortest bond (to Co)", "isotope": "69Ga", "quadrupole_coupling_size_MHz": 31.0, "highest_NQR_line_MHz": 16.0}}}, "structure": {"cell": {"a": 3.995, "b": 9.874, "c": 13.559}, "sites": [["Zr", "4c", 0, 0.1507, 0.25], ["Zr", "8f", 0, 0.4261, 0.1121], ["Co", "8f", 0, 0.2961, 0.6104], ["Ga", "4c", 0, 0.8596, 0.25], ["Ga", "8f", 0, 0.1292, 0.0347]], "relaxed_in": "r²SCAN", "starting_structure": "a calculated one from the Alexandria database"}, "ground_state": {"method": "r²SCAN", "program": "dft", "energy_above_hull_meV_per_atom": 72, "magnetic_order": "antiferromagnetic"}, "notes_on_the_results": {"notes": ["By Löwdin's projections, Ga1's p orbital along the axis of Vzz holds 0.97 electrons, and the two across it 0.90 each on average; Ga2's p orbital along the axis of Vzz holds 0.78 electrons, and the two across it 0.92 each on average. These counts move charge from anions to cations, so they compare only between sites with like neighbours, and to about 0.03 electron. In our tests an imbalance of under 0.2 electron followed the gradient poorly.", "At Zr1, Zr2 and Co, a coarser mesh of k-points may change the gradient by up to a quarter, or by 0.04 × 10²¹ V/m² where it is small.", "The remaining notes are on the crystal's structure and ground state.", "In its magnetic order, a distortion strains the crystal by up to 0.2% and shifts atoms by up to 0.02 Å, which is averaged out in the structure that is given."]}, "run_times": {"this_property": ["r²SCAN single point with electric field gradients, 2 runs (32 atoms, spin-polarised): 84 s (96 k-points) and 3.5 min (210 k-points) on 16 vCPUs (Intel Xeon).", "r²SCAN single point (32 atoms, 160 k-points, spin-polarised): 3.2 min on 16 vCPUs (Intel Xeon).", "Together these used 2.2 vCPU-hours."]}}